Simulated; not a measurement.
{"what": "the Ta 4f XPS line, atom by atom", "series": ["the Ta 4f line in this stack, by the atom's bonds and depth, with typical atoms of the commonest and the most unlike bondings", "the Ta 4f line of Ta in each bonding at an interface, from that of the TaN electrode there, by the stack"], "stack": "amorphous HfO₂ between TaN(001) electrodes with 4.8 more O per nm²", "model": "The clean cell has 313 atoms and an area of 126 Å², with sides of 11.2 and 11.2 Å. It repeats the electrode and the oxide with no vacuum, so it's a shorted capacitor with two interfaces, whose outer planes of metal are 19.8 Å apart. The electrode is 5 atomic planes of stoichiometric rock-salt TaN(001). It has r²SCAN's lattice. The oxide has 6 O atoms beyond its formula for each interface. So thin a glass lies partly in layers along the electrodes. The learned potential PET-MAD melted the oxide and cooled it over 19 ps to its bulk's density, with springs that kept the electrode whole and the layers from mixing. r²SCAN took the lowest of 3 such stacks, tried 14 local disturbances on it (none of the last round lowered it by over 0.06 eV), and relaxed its atoms and period. It is one model, and a real interface has many structures. A barrier comes from a straight line through the oxide's inner potentials, extended towards the metal, though in a glass they can bend. ", "method": "XPS binding energies by ΔSCF in VASP 6.6.1, with plane waves to 420 eV and PAW potentials, in the meta-GGA r²SCAN, the meta-GGA LAK and the GGA PBEsol, each self-consistent. A binding energy is the total energy with one core electron taken from one atom, less the ground state's, with the atoms held. The valence electrons relax about the hole. The hole is spherical and has no spin, and the other core electrons are frozen, so there are no multiplets, spin–orbit splittings, satellites or widths. The structures were relaxed beforehand in our DFT code's r²SCAN. The runs have the one k-point (¼, ¼, 0), 0.2 eV of Gaussian smearing and no spin. The electron goes to the Fermi level, so the cell stays neutral. The hole's periodic images are removed by this study's own model of a Gaussian charge between grounded plates, with the oxide's calculated optical permittivity. The metal's electrons screen the hole, partly on its own atom, whose gain is counted in the bands within about 1 eV of the Fermi level. Holes are made only in the metal and within about 5.5 Å of it, since in so small a cell a further one and its images can pull the oxide's conduction band down to the Fermi level. The PAW files are Hf_sv_GW, N, O and Ta_sv_GW. Where mixing didn't settle, a run went on by direct minimisation, and any error from FEXCP is that first try's.", "known_errors": "Against measurements, this study's HSE06 values (r²SCAN's at metals) were off on average by 0.32 eV (28.4%) in 55 shifts of atoms at interfaces or defects (with the right sign in 50 of the 51 of 0.3 eV or more), 0.33 eV (12.1%) in 16 shifts between layers (with the right sign in 16 of the 16 of 0.3 eV or more) and 0.42 eV (42% of a typical shift of 1 eV) in 38 lines counted from another element's or from a metal's Fermi level. Our marks are 25% with nine right signs in ten for each of the first two groups, and 0.5 eV for the third. By those, the first misses. Without GeO₂'s values, whose miss led us to change Ge's PAW file, the first group was 0.29 eV (26.6%) off, and the first misses. 49 more measured values have no calculated one. A measured peak's assignment to a bonding is itself often inferred, and some were measured on another shell, as Ga's and Ge's 3d. As a test of the frozen core, HSE06's shifts between gas molecules were set against all-electron ΔSCF in PySCF: Ta 4f was, in one shift, 0.02 eV (1%) too small. The oxide's binding energies include this model's interface dipole, and are probably too high: against 18 measurements, such stacks' barriers for electrons in our DFT code's HSE06 were 0.8 eV off on average (25%) with oxidised interfaces and 1.3 eV (42%) with stoichiometric ones, mostly too low. In r²SCAN, in two stacks on Ru, a 4 × 4 mesh of k-points lowered the metal's line by 0.12 to 0.13 eV, which can be most of a metal atom's shift, and six of the oxide's by up to 0.06 eV (6% of a shift of 1 eV). In four stacks, twice the area moved eight of the oxide's lines by −0.07 to +0.12 eV. It raised most those whose hole draws part of an electron into the oxide, as happens where the barrier is low. ", "conventions": "A shift is positive where the binding energy is higher, and counts from a layer's mean line in the clean stack: Ta 4f from that of the electrode. A mean line is that of the layer's regular inner atoms, with their mean initial state and the mean screening of up to three of them. In the oxide they are those 3 to 5.5 Å from the metal, which screens them more than it would a thick film, and so unevenly that this zero is uncertain by a few tenths of an eV. A shift's initial-state part is that of the core's Kohn–Sham level in the ground state, and its final-state part is the rest, which comes from how the hole is screened. Each binding energy is calculated as a difference from the same line in a gas. A shift uses no measured value. Bader charges are our DFT code's, in r²SCAN, without the hole. Atoms keep their numbers in the clean stack. A depth counts from the plane that divides two layers, which an interface's own atoms can lie on either side of.", "mean_lines": [{"line": "Ta 4f", "layer": "electrode", "inner_atoms": 13, "of_which_a_hole_counts_in_the_mean": 1, "shift_eV": "the zero", "Ta 4f binding energy from the Fermi level, less that of gaseous TaF₅ from the vacuum, eV": {"r²SCAN": -11.86, "LAK": -11.78, "PBEsol": -11.39}, "standard_deviation_of_their_initial_state_shifts_in_PBEsol_eV": 0.17}], "atoms_with_a_hole": [{"atom": "Ta73", "place": "4.5 Å into the electrode from the electrode's outer plane at interface 1", "bonds_angstrom": {"N91": 2.22, "N70": 2.252, "N61": 2.273, "N62": 2.273, "N69": 2.285}, "bader_charge": 1.46, "Ta 4f shift, eV": {"r²SCAN": -0.28, "LAK": -0.28, "PBEsol": -0.26}, "parts_of_PBEsol's_shift_eV": {"initial_state": -0.33, "final_state": 0.07}, "Ta 4f binding energy from the Fermi level, less that of gaseous TaF₅ from the vacuum, eV": {"r²SCAN": -12.14, "LAK": -12.06, "PBEsol": -11.65}}, {"atom": "Ta64", "place": "4.3 Å into the electrode from the electrode's outer plane at interface 1", "bonds_angstrom": {"N54": 2.163, "N70": 2.214, "N59": 2.246, "N30": 2.248, "N60": 2.265, "N82": 2.373, "Ta94": 2.754, "Ta93": 2.784}, "bader_charge": 1.71, "Ta 4f shift, eV": {"r²SCAN": -0.04, "LAK": -0.03, "PBEsol": -0.04}, "parts_of_PBEsol's_shift_eV": {"initial_state": -0.1, "final_state": 0.06}, "Ta 4f binding energy from the Fermi level, less that of gaseous TaF₅ from the vacuum, eV": {"r²SCAN": -11.9, "LAK": -11.81, "PBEsol": -11.43}}, {"atom": "Ta125", "place": "in the electrode's outer plane at interface 1", "bonds_angstrom": {"O307": 1.972, "N114": 2.165, "N121": 2.185, "N122": 2.199, "N113": 2.229, "N91": 2.255}, "bader_charge": 2.29, "Ta 4f shift, eV": {"r²SCAN": 0.43, "LAK": 0.46, "PBEsol": 0.32}, "parts_of_PBEsol's_shift_eV": {"initial_state": 0.26, "final_state": 0.06}, "Ta 4f binding energy from the Fermi level, less that of gaseous TaF₅ from the vacuum, eV": {"r²SCAN": -11.43, "LAK": -11.32, "PBEsol": -11.07}}, {"atom": "Ta109", "place": "0.7 Å outside the electrode's outer plane at interface 1", "bonds_angstrom": {"O176": 1.906, "O142": 2.06, "N107": 2.072, "N106": 2.162, "N115": 2.274, "N105": 2.364}, "bader_charge": 2.58, "Ta 4f shift, eV": {"r²SCAN": 1.36, "LAK": 1.4, "PBEsol": 1.18}, "parts_of_PBEsol's_shift_eV": {"initial_state": 1.02, "final_state": 0.16}, "Ta 4f binding energy from the Fermi level, less that of gaseous TaF₅ from the vacuum, eV": {"r²SCAN": -10.49, "LAK": -10.37, "PBEsol": -10.21}}, {"atom": "Ta21", "place": "0.5 Å outside the electrode's outer plane at interface 2", "bonds_angstrom": {"O141": 2.041, "O277": 2.054, "N39": 2.086, "O298": 2.094, "N10": 2.215, "N9": 2.289, "N18": 2.494, "N17": 2.52}, "bader_charge": 2.66, "Ta 4f shift, eV": {"r²SCAN": 1.17, "LAK": 1.2, "PBEsol": 1.0}, "parts_of_PBEsol's_shift_eV": {"initial_state": 0.81, "final_state": 0.19}, "Ta 4f binding energy from the Fermi level, less that of gaseous TaF₅ from the vacuum, eV": {"r²SCAN": -10.69, "LAK": -10.58, "PBEsol": -10.39}}, {"atom": "Ta22", "place": "in the electrode's outer plane at interface 2", "bonds_angstrom": {"O298": 2.008, "O204": 2.05, "N40": 2.217, "N11": 2.232, "N2": 2.234, "N18": 2.256, "N10": 2.257}, "bader_charge": 2.61, "Ta 4f shift, eV": {"r²SCAN": 1.25, "LAK": 1.3, "PBEsol": 1.07}, "parts_of_PBEsol's_shift_eV": {"initial_state": 1.11, "final_state": -0.04}, "Ta 4f binding energy from the Fermi level, less that of gaseous TaF₅ from the vacuum, eV": {"r²SCAN": -10.61, "LAK": -10.48, "PBEsol": -10.32}}, {"atom": "Ta36", "place": "2.3 Å into the electrode from the electrode's outer plane at interface 2", "bonds_angstrom": {"N28": 2.144, "N4": 2.148, "N33": 2.156, "N46": 2.267, "N56": 2.286, "N32": 2.316, "Ta76": 2.754}, "bader_charge": 1.84, "Ta 4f shift, eV": {"r²SCAN": -0.08, "LAK": -0.07, "PBEsol": -0.1}, "parts_of_PBEsol's_shift_eV": {"initial_state": -0.21, "final_state": 0.11}, "Ta 4f binding energy from the Fermi level, less that of gaseous TaF₅ from the vacuum, eV": {"r²SCAN": -11.94, "LAK": -11.85, "PBEsol": -11.49}}, {"atom": "Ta65", "place": "4.4 Å into the electrode from the electrode's outer plane at interface 2", "bonds_angstrom": {"N31": 2.197, "N83": 2.229, "N54": 2.231, "N61": 2.243, "N60": 2.273, "N55": 2.277}, "bader_charge": 1.8, "Ta 4f shift, eV": {"r²SCAN": -0.02, "LAK": -0.02, "PBEsol": -0.01}, "parts_of_PBEsol's_shift_eV": {"initial_state": -0.01, "final_state": 0.0}, "Ta 4f binding energy from the Fermi level, less that of gaseous TaF₅ from the vacuum, eV": {"r²SCAN": -11.88, "LAK": -11.8, "PBEsol": -11.4}}], "agreement_of_the_functionals_on_those_shifts": {"margin": 0.1, "all methods": {"on_each_atom's_sign": {"agree": 5, "disagree": 0, "too_close_to_tell": 3}, "on_each_pair's_order": {"agree": 23, "disagree": 0, "too_close_to_tell": 5}}, "LAK against r²SCAN": {"on_each_atom's_sign": {"agree": 5, "disagree": 0, "too_close_to_tell": 3}, "on_each_pair's_order": {"agree": 23, "disagree": 0, "too_close_to_tell": 5}, "mean_difference": 0.0212, "mean_absolute_difference_as_percent_of_the_mean_size": 3.7, "mean_absolute_difference_in_changes_between_atoms_as_percent_of_their_mean_size": 2.8}, "PBEsol against r²SCAN": {"on_each_atom's_sign": {"agree": 5, "disagree": 0, "too_close_to_tell": 3}, "on_each_pair's_order": {"agree": 24, "disagree": 0, "too_close_to_tell": 4}, "mean_difference": -0.0788, "mean_absolute_difference_as_percent_of_the_mean_size": 14.9, "mean_absolute_difference_in_changes_between_atoms_as_percent_of_their_mean_size": 13.3}}, "PBEsol's initial-state shifts of all the Ta atoms, with no hole": [{"layer": "electrode", "bonded_to": "five N", "atoms": 1, "mean_eV": -0.33}, {"layer": "electrode", "bonded_to": "six N", "atoms": 29, "mean_eV": -0.04, "range_eV": [-0.35, 0.29]}, {"layer": "electrode", "bonded_to": "six N and one Ta", "atoms": 8, "mean_eV": -0.14, "range_eV": [-0.33, 0.12]}, {"layer": "electrode", "bonded_to": "six N and two Ta", "atoms": 1, "mean_eV": -0.1}, {"layer": "electrode", "bonded_to": "five N and one O", "atoms": 17, "mean_eV": 0.12, "range_eV": [-0.12, 0.47]}, {"layer": "electrode", "bonded_to": "five N and two O", "atoms": 6, "mean_eV": 1.04, "range_eV": [0.74, 1.29]}, {"layer": "electrode", "bonded_to": "five N and three O", "atoms": 2, "mean_eV": 0.93, "range_eV": [0.81, 1.04]}, {"layer": "electrode", "bonded_to": "four N and two O", "atoms": 1, "mean_eV": 1.02}], "median minutes for one hole on 32 CPUs, with each functional starting from the last one's orbitals": {"PBEsol": 13.2, "r²SCAN": 32.8, "LAK": 21.6}, "run_times": ["single points of the ground state in VASP, in PBEsol, then r²SCAN, then LAK (313 atoms): 2,441 s on 32 vCPUs (AMD EPYC).", "single points with a core hole in VASP, in PBEsol, then r²SCAN, then LAK, 8 runs (313 atoms): 2,664 to 5,228 s each on 32 vCPUs (AMD EPYC)."]}